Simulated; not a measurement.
{"formula": "LaSc2S4", "space_group": "Cmcm", "property": "relaxed structure and formation energy", "method": {"name": "r²SCAN", "program": "dft", "known_error": "On compounds other than oxides and halides in our tests, it missed measured formation enthalpies by 0.06 eV per atom and volumes by 1.6% on average. Its competing phases and elements may have used one too. Put on one zero, their energies agreed within 0.13 meV per atom in nine of ten, but about one magnetic run in fifty ended in another state."}, "notes": ["A learned potential took the relaxation's first steps, and DFT finished it. No distortion of lower symmetry was looked for, except any that an order of spins or orbitals brings, so the crystal may be unstable against one.", "The hull is built from a list of measured and predicted phases of these elements, in the same method. Most of those were relaxed by a learned potential and then loosely by DFT, which in a few left the potential's cell as it was.", "In our tests the cohesive energies of 22 transition metals missed by 0.4 eV per atom on average, and a compound carries its elements' errors in proportion.", "The states at the Fermi level are averaged over about 0.1 eV.", "A label such as S1 counts that element's sites, in the structure's order.", "The formation energy is relative to double hcp La, hcp Sc (ferromagnetic in r²SCAN, unlike the real metal; the moments lower that metal by about 40 meV per Sc atom) and orthorhombic S₈.", "Our list of phases has no other structure of this formula, so none was compared."], "structure": {"cell": {"a": 3.813, "b": 12.258, "c": 12.746}, "sites": [["La", "4c", 0, 0.1183, 0.25], ["Sc", "8f", 0, 0.3709, 0.0623], ["S", "4a", 0, 0, 0], ["S", "4c", 0, 0.4435, 0.25], ["S", "8f", 0, 0.2684, 0.6141]], "relaxed_in": "r²SCAN", "before_relaxation": {"source": "a calculated one from the Alexandria database", "space_group": "Cmcm", "cell": {"a": 3.817, "b": 12.263, "c": 12.754}, "sites": [["La", "4c", 0, 0.1182, 0.25], ["Sc", "8f", 0, 0.3708, 0.0622], ["S", "4a", 0, 0, 0], ["S", "4c", 0, 0.4437, 0.25], ["S", "8f", 0, 0.2685, 0.6149]]}}, "values": {"formation_energy_eV_per_atom": -2.325, "energy_above_hull_meV_per_atom": 3, "cohesive_energy_eV_per_atom": 5.73, "band_gap_eV": 0.0, "states_at_fermi_level_per_eV_per_atom": 0.33, "unenhanced_sommerfeld_coefficient_mJ_per_K2_per_mol_of_atoms": 0.79, "density_g_per_cm3": 3.98, "volume_Å3_per_atom": 21.28, "magnetic_order": "none", "dimensions_of_bonding": 3, "is_polar": false, "nearest_neighbours_Å": {"Sc–S": 2.55, "La–S": 2.87}, "neighbours": {"La": "8 S (2 at 2.87, 4 at 2.93 and 2 at 3.50 Å) [1 more S at 3.99 Å]", "Sc": "6 S at 2.55 to 2.64 Å [ScS₆ octahedron, angles 84 to 94°]", "S1": "4 Sc at 2.60 Å and 2 La at 3.50 Å", "S2": "2 Sc at 2.55 Å (139° apart) and 2 La at 2.87 Å", "S3": "3 Sc (1 at 2.58 and 2 at 2.64 Å) and 2 La at 2.93 Å"}, "shortest_distances_of_other_pairs_Å": {"Sc–Sc": 3.54, "La–La": 3.81, "La–Sc": 3.91}, "lowest_mixture_of_other_formulas": [{"formula": "Sc5S6", "space_group": "C2/m", "share_of_atoms": 0.524, "formation_energy_eV_per_atom": -2.213, "structure_is_from": "Alexandria"}, {"formula": "La2S3", "space_group": "Pnma", "share_of_atoms": 0.238, "formation_energy_eV_per_atom": -2.517, "structure_is_from": "the Materials Project"}, {"formula": "LaScS3", "space_group": "Pnma", "share_of_atoms": 0.238, "formation_energy_eV_per_atom": -2.393, "structure_is_from": "the Materials Project"}], "energy_above_that_mixture_meV_per_atom": 3}, "notes_on_the_results": {"notes": ["Through its 8 S, La shares faces with 2 La, edges with 10 Sc, and corners with 2 La and 4 Sc. Through its 6 S, Sc shares edges with 5 La and 5 Sc, and corners with 2 La and 3 Sc (Sc–S–Sc 139 to 180°).", "The relaxed crystal is itself among the listed phases, one from Alexandria.", "No lower state came from starting with parallel spins."]}, "run_times": {"relaxation_and_ground_state": ["The learned potential PET-MAD, first guess at the structure, which DFT may not use (14 atoms): 11 s on 4 vCPUs (AMD EPYC).", "r²SCAN single point, 4 runs (14 atoms): from 12 s (108 k-points, light settings) to 26 s (108 k-points, spin-polarised, light settings) on 4 vCPUs (AMD EPYC), summing to 81 s.", "r²SCAN single point (14 atoms, 324 k-points): 12 s on 16 vCPUs (AMD EPYC).", "r²SCAN relaxation (14 atoms, 180 k-points, 5 steps): 16 s on 16 vCPUs (AMD EPYC).", "r²SCAN single point with band energies (14 atoms, 180 k-points, bands at 147 k-points): 15 s on 16 vCPUs (AMD EPYC).", "Together these used 18 vCPU-minutes."]}}